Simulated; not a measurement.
{"title": "Further dissociation, on bare Ir(111): first Ti(NMe₂)₄ dissociates at its bond to NMe₂; and in this step the fragment gives NMe₂ to the face", "sort": "further dissociation", "process": "Steps of this sort occur in chemical vapour and atomic layer deposition. These molecules and this surface are one of many combinations that were calculated for comparison, and need not be a working process.", "equation": "Ti(NMe₂)₃* → Ti(NMe₂)₂* + NMe₂*", "notation": "A star marks what is bound to the surface. NMe₂ is dimethylamido.", "surface": "bare Ir(111), carrying the product of Ti(NMe₂)₄ → Ti(NMe₂)₃* + NMe₂*. Its Ti atom is bonded to three Ir of the face's own", "molecules": ["Ti(NMe₂)₄, tetrakis(dimethylamido)titanium (TDMAT)"], "series": [{"series": "on several surfaces: first Ti(NMe₂)₄ dissociates at its bond to NMe₂; and in this step the fragment gives NMe₂ to the face", "what_changes": "the surface", "here": "bare Ir(111)"}, {"series": "on bare Ir(111): first TiL₄ dissociates at its bond to L; and in this step the fragment gives L to the face", "what_changes": "the ligand L", "here": "NMe₂"}, {"series": "on bare Ir(111): Ti(NMe₂)₄ loses one NMe₂ after another, the first as it arrives from the gas", "what_changes": "the number of ligands already lost", "here": 1}], "method": {"slab": "The slab was cut from the bulk crystal, with 4 atomic layers. The lowest 2 are held at the bulk's places. The cell has r²SCAN+rVV10's own lattice constants. For this record DFT relaxed all but the 32 held atoms of the slab's 101 (Ir₆₄TiC₈H₂₄N₄), in a periodic cell of 10.84 by 10.84 Å at 120° (1.02 nm²) that is 25 Å high.", "dft": "Plane-wave PAW DFT in our DFT code, with a cutoff of 570 eV (around which the plane waves fade out), a 3×3 mesh of k-points shifted from Γ by 0.5 and 0.5 of a step, Gaussian smearing of 0.2 eV and a dipole correction. Structures were converged on r²SCAN+rVV10's own forces, to 0.03 eV/Å unless a doubt says otherwise, by our optimiser, in which a learned potential only chooses the next point. Each energy is then a single point with a search for lower electronic states, magnetic ones included. The values in rev-vdW-DF2 and RPBE are such single points on r²SCAN+rVV10's structures, and not those methods' own minima or saddles. RPBE has no dispersion term, so can put a state that dispersion binds, as it does a large adsorbed molecule, far too high.", "search": "Paths were searched with the potential PET-MAD (PET-MAD-S 1.6, learned from r²SCAN without spin), with D3(BJ) added. From 9 choices of reacting atoms it relaxed 224 poses with the bonds half made, tried to climb from 33 of them to saddles, and drove the bonds from 20 other starts, and found 19 paths, repeats included. The choices were of these sorts: towards an Ir atom bonded to nine Ir, one N and one Ti; towards an Ir atom bonded to nine Ir; towards an Ir atom bonded to nine Ir and one Ti. A second learned potential made 159 further searches for saddles. The path that is given began as the second potential's proposal. 7 of the lowest paths were then tried in DFT. The record gives one that runs downhill from the gas if there is one, and otherwise the lowest, preferring those without side reactions. Each saddle has a negative curvature in DFT, and was followed down on both sides. A lower path, or another reaction altogether, may exist. For the product, DFT also began from a like step's form, with this step's elements put in and relaxed on a learned potential.", "zero_point_terms": "They are harmonic, from the vibrations of 15 atoms at and around the reacting bonds, with all the others held. Each is for r²SCAN+rVV10's own states, and needn't suit a method whose value is between others.", "warnings": "The optimiser's points go through the program's interface for dynamics, which can warn of a trajectory's energy whenever the search jumps to an unrelated structure. A real change of electronic state at a given structure shows against its single point, and is then listed as a doubt."}, "known_errors": ["This sort of step hasn't been checked against measurements. Where 17 of our saddles' energies from the gas were set against experiments, mostly for small molecules on silicon and metals, r²SCAN+rVV10 was off by 0.38 eV on average (70% of their mean size), and too low in 16. On the same structures the error was 0.30 eV (55%) in rev-vdW-DF2, 0.28 eV (51%) in RPBE.", "In 97 random steps of this kind, searched with one potential, a second search with twice the tries found a path more than 0.1 eV lower, or one with no barrier, in 16, where barriers averaged 0.9 eV. Three slower ones hadn't ended, and neither search can find a mechanism that wasn't among its routes.", "On our structures, mostly of non-metals, VASP's single points repeated 133 of r²SCAN+rVV10's barriers to 0.008 eV on average (1% of their mean size), and 159 reaction energies to 0.012 eV (1%). A finer k-mesh moved such values by under 0.01 eV on average (under 1%), and by 0.17 eV at most.", "Energies are electronic ones, extrapolated to no smearing, with no zero-point, thermal or entropy terms and no spin–orbit coupling. They hold for this slab and coverage, and the slab's size wasn't varied for this case."], "reacting_bonds": {"site_and_mechanism": "towards an Ir atom bonded to nine Ir (as the search began, since a pair that it drew together doesn't meet on the path)", "bonds_to_break": ["Ti65–N94"], "pairs_that_the_search_drew_together": ["N94–Ir50"]}, "outcome": "Two saddles were found on the path.", "values": [{"quantity": "barrier", "definition": "The energy of saddle 2 less that of the surface before the step. It's the path's largest rise from a minimum to a later saddle.", "eV": {"r²SCAN+rVV10": 1.07, "rev-vdW-DF2": 0.96, "RPBE": 0.81}, "agreement": "The slab's 2 methods with dispersion span 0.11 eV, or 10% of r²SCAN+rVV10's value.", "zero_point_term_to_add_eV": {"r²SCAN+rVV10": -0.05}}, {"quantity": "reverse barrier", "definition": "The energy of saddle 2 less that of the path's end. It's the largest such rise on the way back from the path's end.", "eV": {"r²SCAN+rVV10": 0.23, "rev-vdW-DF2": 0.2, "RPBE": 0.24}, "agreement": "The slab's 2 methods with dispersion span 0.03 eV, or 13% of r²SCAN+rVV10's value.", "zero_point_term_to_add_eV": {"r²SCAN+rVV10": 0.01}}, {"quantity": "reaction energy", "definition": "The energy of the path's end less that of the surface before the step. It's negative where the step releases energy. The product is the minimum in which this path ends, and may not be the lowest.", "eV": {"r²SCAN+rVV10": 0.84, "rev-vdW-DF2": 0.75, "RPBE": 0.57}, "agreement": "The slab's 2 methods with dispersion agree on the sign, and span 0.09 eV, or 11% of r²SCAN+rVV10's value. RPBE, without dispersion, has the same sign as r²SCAN+rVV10.", "zero_point_term_to_add_eV": {"r²SCAN+rVV10": -0.05}}, {"quantity": "reaction energy to the lowest product found", "definition": "The same equation's energy, to the lowest product found, which DFT relaxed from a form that this or a like step had reached. This case's series take this value. In it Ti65 is bonded to N67, N85, Ir53, Ir49 and Ir54; N94 is bonded to C95, C93, Ir61 and Ir57.", "eV": {"r²SCAN+rVV10": 0.4, "rev-vdW-DF2": 0.36, "RPBE": 0.16}, "agreement": "The slab's 2 methods with dispersion agree on the sign, and span 0.04 eV, or 10% of r²SCAN+rVV10's value. RPBE, without dispersion, has the same sign as r²SCAN+rVV10."}], "rate_constants": {"about": "log₁₀ of rates in s⁻¹ over one saddle at one site, by harmonic transition-state theory. Each takes its method's energies, and r²SCAN+rVV10's quantum vibrations of the atoms that the zero-point terms cover, with those under 50 cm⁻¹ raised to that. The spread is that of the methods with dispersion. It isn't the whole error, since tunnelling, other paths, anharmonic motion and the other atoms' entropy are left out. None is given where a barrier is too low for the theory, or from a molecule that the method binds by under 3kT. They haven't been checked against measurements, and aren't rates of growth or etching.", "tables": [{"of": "From the surface before the step over saddle 2.", "rates": [{"celsius": 100, "log10_per_second": {"r²SCAN+rVV10": -1.1, "rev-vdW-DF2": 0.5, "RPBE": 2.4}, "spread_in_decades": 1.6}, {"celsius": 200, "log10_per_second": {"r²SCAN+rVV10": 1.9, "rev-vdW-DF2": 3.1, "RPBE": 4.6}, "spread_in_decades": 1.2}, {"celsius": 300, "log10_per_second": {"r²SCAN+rVV10": 3.8, "rev-vdW-DF2": 4.9, "RPBE": 6.1}, "spread_in_decades": 1.1}, {"celsius": 400, "log10_per_second": {"r²SCAN+rVV10": 5.2, "rev-vdW-DF2": 6.1, "RPBE": 7.1}, "spread_in_decades": 0.9}]}, {"of": "Backwards from the path's end over saddle 2.", "rates": [{"celsius": 100, "log10_per_second": {"r²SCAN+rVV10": 9.1, "rev-vdW-DF2": 9.4, "RPBE": 8.9}, "spread_in_decades": 0.3}, {"celsius": 200, "log10_per_second": {"r²SCAN+rVV10": 9.8, "rev-vdW-DF2": 10.0, "RPBE": 9.6}, "spread_in_decades": 0.2}, {"celsius": 300, "log10_per_second": {"r²SCAN+rVV10": 10.2, "rev-vdW-DF2": 10.4, "RPBE": 10.1}, "spread_in_decades": 0.2}, {"celsius": 400, "log10_per_second": {"r²SCAN+rVV10": 10.5, "rev-vdW-DF2": 10.7, "RPBE": 10.4}, "spread_in_decades": 0.2}]}]}, "states": {"about": "All of these are r²SCAN+rVV10's, unless a key names another method. An atom's number is its place in the cell, and a bonded neighbour is any atom within about 1.3 times the sum of the covalent radii, which at a saddle can be a mere contact. Energies count from the surface before the step, with any arriving gas far away. An imaginary wavenumber is from DFT's curvature along a direction that the optimiser's model gave, so its size is a lower limit. A d band's centre is taken from 10 eV below the Fermi level to 5 eV above. The dipole is the whole cell's, and is positive where its positive end is on top.", "in_order": [{"state": "the surface before the step", "is": "a minimum", "energy_eV": 0.0, "lengths_Å": {"Ti65–N94": 2.03, "N94–Ir50": 3.48}, "bonded_neighbours_Å": {"Ir50": "9 Ir at 2.66 to 2.78", "Ti65": "N85 1.92, N94 2.03, N67 2.04, Ir49 2.47, Ir54 2.69, Ir53 2.72", "N94": "C95 1.47, C93 1.47, Ti65 2.03, Ir54 2.16"}, "bader_charges_e": {"Ir50": -0.09, "Ti65": 1.87, "N94": -1.11}, "work_function_eV": 3.3, "d_band_centres_from_the_fermi_level_eV": {"Ir50": -2.48, "Ti65": 0.84}, "dipole_e_Å": 1.31}, {"state": "the path's start", "is": "a minimum", "energy_eV": 0.0, "lengths_Å": {"Ti65–N94": 2.03, "N94–Ir50": 3.48}}, {"state": "saddle 1", "is": "a saddle", "energy_eV": 0.99, "lengths_Å": {"Ti65–N94": 2.14, "N94–Ir50": 3.35}, "imaginary_wavenumber_per_cm": 112, "bonded_neighbours_Å": {"Ir50": "9 Ir at 2.66 to 2.75, Ti65 3.20", "Ti65": "N85 1.90, N67 2.10, N94 2.14, Ir54 2.48, Ir49 2.65, Ir53 3.07, Ir50 3.20, C84 2.62", "N94": "C95 1.46, C93 1.46, Ti65 2.14"}, "bader_charges_e": {"Ir50": -0.12, "Ti65": 1.86, "N94": -1.1}, "work_function_eV": 3.37, "dipole_e_Å": 1.28, "other_bonds_since_the_reactants": "Ir54–N94 parted"}, {"state": "intermediate 1", "is": "a minimum", "energy_eV": 0.88, "lengths_Å": {"Ti65–N94": 2.29, "N94–Ir50": 3.26}, "other_bonds_since_the_reactants": "Ir50–Ti65 and Ir55–N94 formed, and Ir54–N94 parted"}, {"state": "saddle 2", "is": "a saddle", "energy_eV": 1.07, "lengths_Å": {"Ti65–N94": 3.05, "N94–Ir50": 3.33}, "imaginary_wavenumber_per_cm": 68, "bonded_neighbours_Å": {"Ir50": "9 Ir at 2.66 to 2.75", "Ti65": "N85 1.92, N67 2.06, Ir49 2.42, Ir54 2.48, Ir53 2.88", "N94": "C95 1.45, C93 1.45, Ir55 2.09"}, "bader_charges_e": {"Ir50": -0.12, "Ti65": 1.78, "N94": -1.02}, "work_function_eV": 3.42, "dipole_e_Å": 1.25, "other_bonds_since_the_reactants": "Ir55–N94 formed, and Ir54–N94 parted"}, {"state": "the path's end", "is": "a minimum", "energy_eV": 0.84, "lengths_Å": {"Ti65–N94": 4.24, "N94–Ir50": 3.64}, "bonded_neighbours_Å": {"Ir50": "9 Ir at 2.67 to 2.77", "Ti65": "N85 1.93, N67 2.04, Ir49 2.38, Ir54 2.54, Ir53 2.74", "N94": "C93 1.44, C95 1.44, Ir55 1.98"}, "bader_charges_e": {"Ir50": -0.11, "Ti65": 1.76, "N94": -1.0}, "work_function_eV": 3.42, "dipole_e_Å": 1.25, "other_bonds_since_the_reactants": "Ir55–N94 formed, and Ir54–N94 parted"}]}, "structures": {"about": "Positions in Å of the reacting groups and the atoms that hold them, with the vacuum along +z. The slab is periodic in its plane, so two bonded atoms may be printed a cell apart. The minima and saddles are r²SCAN+rVV10's.", "the path's start": "Ir49 -0.03 6.25 12.64; Ir50 -1.38 8.59 12.55; Ir53 2.78 6.23 12.75; Ir54 1.34 8.70 12.77; Ir55 0.01 11.00 12.54; Ti65 1.08 6.91 14.76; N67 2.98 6.19 14.91; C84 0.61 6.56 17.50; N85 -0.06 6.42 16.22; C93 -0.11 9.47 15.43; N94 1.15 8.93 14.91; C95 2.23 9.69 15.56", "saddle 1": "Ir49 -0.03 6.27 12.63; Ir50 -1.38 8.59 12.56; Ir53 2.72 6.29 12.76; Ir54 1.37 8.64 12.51; Ir55 0.03 10.91 12.67; Ti65 0.80 7.68 14.72; N67 2.61 6.63 14.91; C84 0.18 7.15 17.22; N85 -0.47 6.95 15.94; C93 -0.72 10.09 15.84; N94 0.48 9.77 15.08; C95 1.61 10.48 15.65", "saddle 2": "Ir49 -0.05 6.24 12.65; Ir50 -1.38 8.58 12.56; Ir53 2.75 6.26 12.74; Ir54 1.37 8.66 12.56; Ir55 0.03 10.94 12.78; Ti65 0.85 7.36 14.61; N67 2.70 6.50 14.90; C84 0.36 7.42 17.38; N85 -0.31 7.16 16.13; C93 -0.75 10.40 15.64; N94 0.39 10.37 14.75; C95 1.52 11.01 15.39", "the path's end": "Ir49 -0.06 6.22 12.62; Ir50 -1.37 8.58 12.57; Ir53 2.76 6.25 12.72; Ir54 1.36 8.67 12.65; Ir55 0.01 10.98 12.76; Ti65 0.94 7.10 14.60; N67 2.83 6.38 14.89; C84 0.49 7.18 17.46; N85 -0.15 6.95 16.18; C93 -0.57 10.20 15.60; N94 -0.06 11.22 14.72; C95 0.92 12.02 15.41"}, "run_times": ["search for the lowest product with the learned potential PET-MAD and D3(BJ), 2 runs (101 atoms): 382 to 724 s each on 16 vCPUs (AMD EPYC, Intel Xeon).", "first guesses at the step's saddles with the learned potential PET-MAD and D3(BJ), 2 runs (101 atoms): 277 to 385 s each on 16 vCPUs (Intel Xeon).", "relaxations with a learned potential, and not DFT, 2 runs (101 atoms): 21 to 72 s each on one shared H100.", "checks of the proposed structures with the learned potential PET-MAD and D3(BJ), 3 runs (101 atoms): 20 to 106 s each on 8 vCPUs (AMD EPYC).", "r²SCAN+rVV10 relaxation in our DFT code, with the learned potential PET-MAD choosing the steps, 9 runs (64 to 101 atoms): 95 to 455 s each on 16 vCPUs (AMD EPYC, AMD EPYC 9755, Intel Xeon).", "r²SCAN+rVV10 single point in our DFT code, with a search for lower electronic states, 14 runs (64 to 101 atoms): 545 to 2,945 s each on 16 vCPUs (AMD EPYC, AMD EPYC 9755, Intel Xeon, Intel Xeon 6975P-C).", "r²SCAN+rVV10 relaxation of a molecule in our DFT code, with the learned potential PET-MAD choosing the steps (37 atoms): 104 s on 16 vCPUs (Intel Xeon).", "r²SCAN+rVV10 single point of a molecule in our DFT code, with a search for lower electronic states (37 atoms): 105 s on 16 vCPUs (AMD EPYC 9755).", "search for the step's paths with the learned potential PET-MAD and D3(BJ) (101 atoms): 5,418 s on 16 vCPUs (AMD EPYC).", "searches for saddles and their ends with a learned potential, and not DFT, 3 runs (101 atoms): 26 to 370 s each on one shared H100.", "turning groups about their bonds, with no energies: 3 s on 4 vCPUs (AMD EPYC).", "r²SCAN+rVV10 search for saddles and their ends in our DFT code, with the learned potential PET-MAD choosing the steps (101 atoms): 5,758 s on 16 vCPUs (AMD EPYC).", "rev-vdW-DF2 single point in our DFT code, with a search for lower electronic states, 2 runs (101 atoms): 478 to 760 s each on 16 vCPUs (AMD EPYC, AMD EPYC 9755).", "RPBE single point in our DFT code, with a search for lower electronic states, 2 runs (101 atoms): 421 to 827 s each on 16 vCPUs (AMD EPYC, AMD EPYC 9755).", "rev-vdW-DF2 single points on 3 structures in our DFT code, with a search for lower electronic states (101 atoms): 1,923 s on 16 vCPUs (Intel Xeon).", "RPBE single points on 3 structures in our DFT code, with a search for lower electronic states (101 atoms): 1,788 s on 16 vCPUs (Intel Xeon).", "r²SCAN+rVV10 force constants by finite differences in our DFT code, 4 runs (101 atoms): 4,524 to 12,871 s each on 16 vCPUs (AMD EPYC, Intel Xeon)."]}